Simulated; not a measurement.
{"formula": "Ni8RuS8", "space_group": "Fm-3m", "property": "Mössbauer parameters", "of": {"nucleus": "99Ru"}, "method": {"name": "r²SCAN", "program": "dft", "known_error": "In our tests its isomer shifts missed 11 measured ones by 0.06 mm/s on average, of a range of 1.9."}, "notes": ["The parameters are for atoms at rest. Velocities are for the γ ray of 89.4 keV.", "The hyperfine field rests on the calculated magnetic order, leaves out its orbital and dipolar parts, which can be as large, and isn't given as a value. In our tests on two oxides, with parallel spins, it was 0.9 and 2.9 times the measured one.", "The isomer shift is against Ru metal, from the density at the nucleus by a straight line that is fitted to the measured shifts of 11 sites. Four of those are complex ions, which we calculated in salts of our own choice."], "caution": "The crystal's structure or ground state is in some doubt; see the notes after the results.", "structure": {"cell": {"a": 9.94}, "sites": [["Ni", "32f", 0.3737, 0.3737, 0.3737], ["Ru", "4a", 0, 0, 0], ["S", "8c", 0.25, 0.25, 0.25], ["S", "24e", 0.2401, 0, 0]], "relaxed_in": "r²SCAN", "starting_structure": "a guess, made by putting other elements into another crystal's structure, and relaxing or resizing it with learned potentials"}, "values": {"sites": {"Ru": {"isomer_shift_mm_per_s": -0.53, "quadrupole_coupling_mm_per_s": 0, "contact_hyperfine_field_T": null}}}, "ground_state": {"method": "r²SCAN", "program": "dft", "energy_above_hull_meV_per_atom": 0, "magnetic_order": "ferromagnetic", "kind_of_order_is_decided_in_this_method": false}, "notes_on_the_results": {"notes": ["At Ru the calculation gives a contact hyperfine field of −0.6 T, counted as positive along the crystal's net spin moment.", "By Löwdin's projections, Ru's d orbitals hold 7.23 electrons. These counts move charge from anions to cations, so they compare only between sites with like neighbours, and to about 0.03 electron.", "The remaining notes are on the crystal's structure and ground state.", "The magnetic order is undecided, since the lowest states are too close to rank with confidence. DFT often gives a metal weak moments that the real one lacks, so this one's may not be real."]}, "run_times": {"this_property": ["r²SCAN single point with electric field gradients, 2 runs (17 atoms, spin-polarised): 17 s (7×7×7 k-mesh) and 29 s (9×9×9 k-mesh) on 16 vCPUs (AMD EPYC).", "r²SCAN single point (17 atoms, 432 k-points, spin-polarised): 25 s on 16 vCPUs (AMD EPYC).", "Together these used 19 vCPU-minutes."]}}